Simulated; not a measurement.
{"formula": "MgPdGa3", "space_group": "P2_1/c", "property": "electric field gradients and quadrupole couplings", "method": {"name": "r²SCAN", "program": "our DFT code", "known_error": "In our tests on 74 crystals, 83 quadrupole couplings of various elements lay typically 10% from the measured ones, and within 25% four times in five, though small ones can be far off."}, "notes": ["The gradients are for atoms at rest. Vzz is the tensor's principal value of largest size. A coupling is the size of eQVzz/h, for the isotope's tabulated quadrupole moment Q (Stone, IAEA, INDC(NDS)-0833, 2021). A site's number counts its element's sites in the structure's order.", "The gradient at Pd is what is left of large parts that cancel. In our repeats of gradients over 0.3 × 10²¹ V/m² that passed our other checks, our DFT code's and VASP's sizes differed by over a quarter at 3 of 36 sites of Pd and 12 of 55 of Pt."], "caution": "Some of these results are doubtful; see the notes after them.", "structure": {"cell": {"a": 6.286, "b": 6.116, "c": 9.187, "beta": 102.75}, "sites": [["Mg", "4e", 0.1614, 0.0474, 0.2471], ["Pd", "4e", 0.4505, 0.7533, 0.6708], ["Ga", "4e", 0.0539, 0.712, 0.0198], ["Ga", "4e", 0.2987, 0.5529, 0.3813], ["Ga", "4e", 0.3686, 0.1461, 0.5602]], "relaxed_in": "r²SCAN", "starting_structure": "a calculated one from the Alexandria database"}, "values": {"sites": {"Mg": {"Vzz_1e21_V_per_m2": -0.98, "asymmetry": 0.53, "isotope": "25Mg", "quadrupole_coupling_size_MHz": 4.71, "highest_NQR_line_MHz": 1.35}, "Pd": {"Vzz_1e21_V_per_m2": 3.97, "asymmetry": 0.47, "isotope": "105Pd", "quadrupole_coupling_size_MHz": 63.3, "highest_NQR_line_MHz": 18.3}, "Ga1": {"Vzz_1e21_V_per_m2": -6.31, "asymmetry": 0.84, "Vzz_axis": "at 13° to its shortest bond (to Pd)", "isotope": "69Ga", "quadrupole_coupling_size_MHz": 26.1, "highest_NQR_line_MHz": 14.5}, "Ga2": {"Vzz_1e21_V_per_m2": -5.37, "asymmetry": 0.79, "Vzz_axis": "at 22° to its shortest bond (to Pd)", "isotope": "69Ga", "quadrupole_coupling_size_MHz": 22.2, "highest_NQR_line_MHz": 12.2}, "Ga3": {"Vzz_1e21_V_per_m2": -4.32, "asymmetry": 0.16, "Vzz_axis": "at 17° to its shortest bond (to Pd)", "isotope": "69Ga", "quadrupole_coupling_size_MHz": 17.9, "highest_NQR_line_MHz": 8.98}}}, "ground_state": {"method": "r²SCAN", "program": "our DFT code", "energy_above_hull_meV_per_atom": 78, "magnetic_order": "none"}, "notes_on_the_results": {"notes": ["By Löwdin's projections, Ga1's p orbital along the axis of Vzz holds 0.86 electrons, and the two across it 0.78 each on average; Ga2's p orbital along the axis of Vzz holds 0.79 electrons, and the two across it 0.70 each on average; Ga3's p orbital along the axis of Vzz holds 0.88 electrons, and the two across it 0.70 each on average. These counts move charge from anions to cations, so they compare only between sites with like neighbours, and to about 0.03 electron. In our tests an imbalance of under 0.2 electron followed the gradient poorly.", "At Mg and Pd, a coarser mesh of k-points may change the gradient by up to a quarter, or by 0.04 × 10²¹ V/m² where it is small.", "Where the asymmetry is near 1, Vzz's sign and axis say little."]}, "run_times": {"this_property": ["Our DFT code, r²SCAN single point with electric field gradients, 2 runs (20 atoms): 45 s (280 k-points) and 49 s (560 k-points) on 16 vCPUs (Intel Xeon).", "Our DFT code, r²SCAN single point (20 atoms, 280 k-points): 39 s on 16 vCPUs (Intel Xeon).", "Together these used 35 vCPU-minutes."]}}